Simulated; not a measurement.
{"formula": "Mg3In2Se6", "space_group": "R3", "property": "relaxed structure and formation energy", "method": {"name": "r²SCAN+rVV10", "program": "dft", "known_error": "On compounds with a large volume per atom in our tests, it missed measured formation enthalpies by 0.06 eV per atom and volumes by 1.7% on average. Its competing phases and elements may have used one too. Put on one zero, their energies agreed within 0.13 meV per atom in nine of ten, but about one magnetic run in fifty ended in another state."}, "notes": ["A learned potential took the relaxation's first steps, and DFT finished it. No distortion of lower symmetry was looked for, except any that an order of spins or orbitals brings, so the crystal may be unstable against one.", "The hull is built from a list of measured and predicted phases of these elements, in the same method. Most of those were relaxed by a learned potential and then loosely by DFT, which in a few left the potential's cell as it was.", "A label such as In1 counts that element's sites, in the structure's order.", "The formation energy is relative to hcp Mg, fcc In and trigonal Se.", "Our list of phases has no other structure of this formula, so none was compared.", "The gap in r²SCAN+rVV10 is typically 20 to 30% too narrow, by our tests."], "structure": {"cell": {"a": 7.226, "c": 20.198}, "sites": [["Mg", "9b", 0.0021, 0.3171, 0], ["In", "3a", 0, 0, 0.1636], ["In", "3a", 0, 0, 0.4993], ["Se", "3a", 0, 0, 0.2941], ["Se", "3a", 0, 0, 0.6287], ["Se", "3a", 0, 0, 0.9525], ["Se", "9b", 0.0223, 0.3542, 0.4614]], "relaxed_in": "r²SCAN+rVV10", "before_relaxation": {"source": "a calculated one, made by putting other elements into a structure from the Materials Project or the Crystallography Open Database and relaxing it with the learned potential PET-OMat", "space_group": "R3", "cell": {"a": 7.344, "c": 20.512}, "sites": [["Mg", "9b", 0.0039, 0.3181, 0], ["In", "3a", 0, 0, 0.1628], ["In", "3a", 0, 0, 0.4999], ["Se", "3a", 0, 0, 0.2935], ["Se", "3a", 0, 0, 0.6295], ["Se", "3a", 0, 0, 0.954], ["Se", "9b", 0.0196, 0.3508, 0.461]]}}, "values": {"formation_energy_eV_per_atom": -1.081, "energy_above_hull_meV_per_atom": 39, "cohesive_energy_eV_per_atom": 3.53, "band_gap_eV": 1.5, "gap_is_direct": true, "least_direct_gap_eV": 1.5, "density_g_per_cm3": 4.23, "volume_Å3_per_atom": 27.68, "magnetic_order": "none", "dimensions_of_bonding": 3, "is_polar": true, "nearest_neighbours_Å": {"Mg–Se": 2.48, "In–Se": 2.6}, "neighbours": {"Mg": "4 Se (1 at 2.48, 1 at 2.59 and 2 at 2.60 Å) [MgSe₄ tetrahedron, angles 102 to 117°]", "In1 and In2": "4 Se at 2.60 to 2.64 Å [InSe₄ tetrahedron, angles 106 to 113°]", "Se1 and Se2": "3 Mg at 2.59 to 2.60 Å and 1 In at 2.61 to 2.64 Å", "Se3": "3 Mg at 2.48 Å", "Se4": "2 In at 2.60 Å and 1 Mg at 2.60 Å"}, "shortest_distances_of_other_pairs_Å": {"Mg–Mg": 3.96}, "lowest_mixture_of_other_formulas": [{"formula": "MgIn2Se4", "space_group": "P-1", "share_of_atoms": 0.636, "formation_energy_eV_per_atom": -0.918, "structure_is_from": "the Materials Project"}, {"formula": "MgSe", "space_group": "Fm-3m", "share_of_atoms": 0.364, "formation_energy_eV_per_atom": -1.473, "structure_is_from": "the Materials Project"}], "energy_above_that_mixture_meV_per_atom": 39}, "notes_on_the_results": {"notes": ["Through its 4 Se, Mg shares corners with 6 Mg (Mg–Se–Mg 106 to 112°) and 4 In. Through its 4 Se, each In shares corners with 6 Mg and 3 In (In–Se–In 107°).", "No moments survive from a start with parallel spins.", "The band gap is direct, at Γ."]}, "run_times": {"relaxation_and_ground_state": ["The learned potential PET-MAD, first guess at the structure, which DFT may not use (11 atoms): 10 s on 4 vCPUs (Intel Xeon).", "r²SCAN+rVV10 single point, 2 runs (11 atoms): 22 s (50 k-points, spin-polarised) and 22 s (5×5×5 k-mesh) on 4 vCPUs (AMD EPYC).", "r²SCAN+rVV10 relaxation (11 atoms, 50 k-points, 6 steps): 11 s on 16 vCPUs (AMD EPYC).", "r²SCAN+rVV10 single point with band energies (11 atoms, 50 k-points, bands at 36 k-points): 9 s on 16 vCPUs (AMD EPYC).", "r²SCAN+rVV10 single point with band energies (11 atoms, 50 k-points, bands at 3 k-points): 12 s on 4 vCPUs (AMD EPYC).", "Together these used 9.7 vCPU-minutes."]}}